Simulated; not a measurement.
{"formula": "Hg2MoO4", "space_group": "P2_1/c", "property": "electric field gradients and quadrupole couplings", "method": {"name": "r²SCAN+rVV10", "program": "dft", "known_error": "These runs use's own PAW data, which differ from the ground state's."}, "notes": ["The gradients are for atoms at rest. Vzz is the tensor's principal value of largest size. A coupling is the size of eQVzz/h, for the isotope's tabulated quadrupole moment Q (Stone, IAEA, INDC(NDS)-0833, 2021). A site's number counts its element's sites in the structure's order.", "Spin–orbit coupling is left out, which can move the gradients at and beside Hg. In our tests it moved some heavy elements' by next to nothing, and Bi's in Bi₂Se₃ by over half.", "The remaining notes are on the crystal's structure and ground state.", "The gap in r²SCAN+rVV10 is typically 20 to 30% too narrow, by our tests."], "caution": "Some of these results are doubtful; see the notes after them.", "structure": {"cell": {"a": 5.149, "b": 8.934, "c": 10.768, "beta": 101.25}, "sites": [["Hg", "4e", 0.0595, 0.2091, 0.4193], ["Hg", "4e", 0.157, 0.6201, 0.4404], ["Mo", "4e", 0.4712, 0.5472, 0.7825], ["O", "4e", 0.1971, 0.0804, 0.2753], ["O", "4e", 0.2841, 0.0105, 0.5848], ["O", "4e", 0.3547, 0.7299, 0.7938], ["O", "4e", 0.3963, 0.0435, 0.8597]], "relaxed_in": "r²SCAN+rVV10", "starting_structure": "a calculated one from the Materials Project"}, "values": {"sites": {"Hg1": {"Vzz_1e21_V_per_m2": -45.0, "asymmetry": 0.19, "Vzz_axis": "towards a neighbouring O", "isotope": "201Hg", "quadrupole_coupling_size_MHz": 421, "highest_NQR_line_MHz": 212}, "Hg2": {"Vzz_1e21_V_per_m2": -42.3, "asymmetry": 0.32, "Vzz_axis": "towards a neighbouring O", "isotope": "201Hg", "quadrupole_coupling_size_MHz": 396, "highest_NQR_line_MHz": 201}, "Mo": {"Vzz_1e21_V_per_m2": -3.22, "asymmetry": 0.87, "isotope": "95Mo", "quadrupole_coupling_size_MHz": 1.71, "highest_NQR_line_MHz": 0.463}, "O1": {"Vzz_1e21_V_per_m2": 5.29, "asymmetry": 0.79, "isotope": "17O", "quadrupole_coupling_size_MHz": 3.28, "highest_NQR_line_MHz": 0.897}, "O2": {"Vzz_1e21_V_per_m2": -0.87, "asymmetry": 0.67, "isotope": "17O", "quadrupole_coupling_size_MHz": 0.539, "highest_NQR_line_MHz": 0.15}, "O3": {"Vzz_1e21_V_per_m2": 1.96, "asymmetry": 0.77, "isotope": "17O", "quadrupole_coupling_size_MHz": 1.21, "highest_NQR_line_MHz": 0.333}, "O4": {"Vzz_1e21_V_per_m2": 4.69, "asymmetry": 0.14, "isotope": "17O", "quadrupole_coupling_size_MHz": 2.9, "highest_NQR_line_MHz": 0.867}}}, "ground_state": {"method": "r²SCAN+rVV10", "program": "dft", "energy_above_hull_meV_per_atom": 20, "magnetic_order": "none"}, "notes_on_the_results": {"notes": ["We haven't compared a gradient at Hg1 and Hg2 with measurement, so the known error doesn't cover it.", "Where the asymmetry is near 1, Vzz's sign and axis say little.", "The remaining notes are on the crystal's structure and ground state.", "The crystal lies 20 meV per atom above another structure of this formula, one from the Materials Project in space group C2/c."]}, "run_times": {"this_property": ["r²SCAN+rVV10 single point with electric field gradients (28 atoms, 84 k-points): 86 s on 4 vCPUs (Intel Xeon)."]}}